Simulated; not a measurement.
{"formula": "Ca13Al14", "space_group": "C2/m", "property": "pair of antisites", "of": {"defect": "Al and Ca on each other's sites", "charge": 0}, "method": {"name": "r²SCAN supercell, relaxed in a fixed cell", "program": "dft", "known_error": "It wasn't checked against measurement; in our tests larger cells changed it by up to 0.52 eV, and may change it by more where the two atoms aren't neighbours or leave their sites."}, "notes": ["Two nearby atoms of unlike elements, from among Al and Ca, were exchanged in a supercell of 54 atoms that repeats every 9.8 Å, and all atoms were relaxed in the fixed cell.", "An element's sites are numbered in the order in which the structure lists them."], "structure": {"cell": {"a": 15.452, "b": 9.81, "c": 9.684, "beta": 108.31}, "sites": [["Ca", "2a", 0, 0, 0], ["Ca", "4i", 0.1957, 0, 0.5844], ["Ca", "4i", 0.4963, 0, 0.297], ["Ca", "8j", 0.1381, 0.2182, 0.2736], ["Ca", "8j", 0.1462, 0.2026, 0.8664], ["Al", "4g", 0, 0.3549, 0], ["Al", "4h", 0, 0.2254, 0.5], ["Al", "4i", 0.0018, 0, 0.6568], ["Al", "4i", 0.2598, 0, 0.1566], ["Al", "4i", 0.3406, 0, 0.9327], ["Al", "8j", 0.1579, 0.3657, 0.5832]], "relaxed_in": "r²SCAN", "starting_structure": "a calculated one from the Materials Project"}, "values": {"energy_to_exchange_two_nearby_atoms_eV": 1.43}, "ground_state": {"method": "r²SCAN", "program": "dft", "energy_above_hull_meV_per_atom": 2, "magnetic_order": "none"}, "notes_on_the_results": {"notes": ["The cheapest pair that stays exchanged is Al6–Ca4 (3.26 Å), whose exchange takes 1.43 eV.", "The mean distance to the atoms that were nearest to each site goes from 2.70 to 3.27 Å with Ca on Al6's site (3 Al, which end at 2.98 to 3.63 Å) and from 3.26 to 3.08 Å with Al on Ca4's site (5 Al and 1 Ca, which end at 2.76 to 4.19 Å). Those atoms are each site's nearest before the swap, and needn't be so afterwards. The distances that shorten by 0.4 Å or more, to under 3.6 Å, are 2 Al–Ca from 4.02 to 3.21 Å, 1 Al–Ca from 4.33 to 3.32 Å, 1 Al–Ca from 3.82 to 3.36 Å, 1 Al–Al from 3.49 to 2.77 Å and 1 Al–Al from 3.28 to 2.81 Å. In all, 1 Al and 1 Ca move by 1.0 Å.", "A learned potential (PET-OMat) gave DFT its first guesses, and found no other low minimum by pushing the atoms around this pair, leaving aside any in which it goes back. Also relaxed: Al6–Ca4 (3.13 Å), 0.05 eV higher; Al6–Ca1 (5.71 Å), 0.23 eV higher; another Al6–Ca1 (5.71 Å), 0.23 eV higher; Al4–Ca1 (3.82 Å), 0.35 eV higher; Al6–Ca1 (6.43 Å), 0.40 eV higher; Al5–Ca1 (5.50 Å), 0.41 eV higher; Al5–Ca1 (5.44 Å), 0.48 eV higher; Al5–Ca2 (3.41 Å) from a pushed guess, 0.50 eV higher; Al2–Ca1 (5.32 Å), 0.54 eV higher; Al5–Ca2 (3.41 Å) from its first guess, 0.55 eV higher; Al3–Ca4 (3.26 Å), 0.61 eV higher; Al6–Ca5 (3.23 Å), 0.61 eV higher; and 17 more. Part of that comparison is only on the relaxation's coarser k-points. Al6–Ca3 (3.36 Å), Al3–Ca2 (3.21 Å), Al6–Ca2 (3.63 Å) and Al3–Ca2 (3.28 Å) don't count, since on relaxing one of the two atoms goes back to its own site. Further pairs were relaxed only with that potential, which puts Al1–Ca3 (3.23 Å), Al6–Ca3 (3.24 Å), Al2–Ca2 (3.63 Å) and 8 more higher, though it can misrank them."]}, "run_times": {"this_property": ["The learned potential PET-OMat, relaxations of a supercell with an antisite pair, 2 runs (54 atoms): 60 s (2 defect positions) and 1.9 min (40 defect positions) on 16 vCPUs.", "r²SCAN relaxation in a fixed cell, 22 runs (54 atoms, 12 k-points): from 30 s (4 steps) to 84 s (12 steps) on 16 vCPUs, summing to 15 min.", "r²SCAN relaxation in a fixed cell, 10 runs (54 atoms, 12 k-points): from 65 s (4 steps) to 5.5 min (16 steps) on 4 vCPUs, summing to 25 min.", "r²SCAN relaxation in a fixed cell, 3 runs (54 atoms, 12 k-points, 5 steps): 4 to 5 s each on one H100 GPU, summing to 12 s.", "r²SCAN single point, 3 runs: from 19 s (27 atoms, 200 k-points) to 3.6 min (54 atoms, 100 k-points) on 16 vCPUs, summing to 6.6 min.", "r²SCAN single point (27 atoms, 24 k-points): 13 s on 4 vCPUs (Intel Xeon 6975P-C).", "r²SCAN single point (54 atoms, 100 k-points): 6 s on one H100 GPU.", "Together these used 8.3 vCPU-hours and 18 s of an H100.", "Its runs, timed or not, include those on the perfect crystal."]}}